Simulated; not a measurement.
{"series": "The resistivity of foreign atoms between the sites of W", "what_changes": "the foreign element", "about": "These values are gathered from the members' own records, and the series may have further members that aren't given here. A pair of members is compared in the methods that have both. The methods disagree on it if two put it in opposite orders, each by more than any stated margin, and it's otherwise too close to tell if one is within that margin. Signs are counted likewise. A percentage is null where the mean size is within the margin. Agreement between methods doesn't show that they're right.", "quantities": [{"quantity": "the added resistivity in the dilute limit, in µΩ·cm per at.%, as a mean over directions", "methods_and_checks": ["The cold residual resistivity of a lone relaxed defect, by plane-wave PAW DFT, with no spin–orbit coupling. This method passed its lab check on elemental metals. The main method differed from the measured residual resistivities of 67 solutes and vacancies, in 12 elemental metals, by 30% on average, where our limit for passing is 35%. The 6 vacancies were off by a factor of 1.6 on average (5 too high), and the 12 solutes in cobalt by a factor of 1.6 on average (11 too low). The worst was a magnetic solute, too low by a factor of 4.9 in r²SCAN, but within a quarter in three other functionals. The main method differed from 6 less certain values, among them Ru's only two, by a factor of 2.3 on average. We found no measurement for Rh, Ir or a compound."], "members": [{"member": "H", "r²SCAN": 0.569, "PBEsol": 0.628, "RPBE": 0.606, "LAK": 0.513}, {"member": "B", "note": "Spin–orbit coupling, which these values lack, raises the small cell's by 17%.", "r²SCAN": 6.35, "PBEsol": 6.25, "RPBE": 6.71, "LAK": 7.08}, {"member": "C", "note": "Spin–orbit coupling, which these values lack, raises the small cell's by 19%.", "r²SCAN": 7.76, "PBEsol": 7.06, "RPBE": 8.09, "LAK": 8.85}, {"member": "N", "note": "Spin–orbit coupling, which these values lack, raises the small cell's by 27%.", "r²SCAN": 9.38, "PBEsol": 7.67, "RPBE": 8.92, "LAK": 11.7}, {"member": "O", "note": "Spin–orbit coupling, which these values lack, raises the small cell's by 22%.", "r²SCAN": 7.03, "PBEsol": 6.65, "RPBE": 6.85, "LAK": 8.07}, {"member": "F", "note": "Spin–orbit coupling, which these values lack, raises the small cell's by 16%.", "r²SCAN": 9.71, "PBEsol": 9.36, "RPBE": 10.0, "LAK": 10.3}, {"member": "P", "note": "Its r²SCAN energy of formation is about 0.4 eV lower than in the small cell, and so may not have converged. Spin–orbit coupling, which these values lack, raises the small cell's by 20%.", "r²SCAN": 16.4, "PBEsol": 14.6, "RPBE": 17.0, "LAK": 19.0}, {"member": "S", "note": "Its r²SCAN energy of formation is about 0.4 eV lower than in the small cell, and so may not have converged. Spin–orbit coupling, which these values lack, raises the small cell's by 23%.", "r²SCAN": 18.4, "PBEsol": 15.2, "RPBE": 17.9, "LAK": 22.7}, {"member": "Cl", "note": "Its r²SCAN energy of formation is about 0.4 eV lower than in the small cell, and so may not have converged. Spin–orbit coupling, which these values lack, raises the small cell's by 21%.", "r²SCAN": 16.1, "PBEsol": 15.2, "RPBE": 16.2, "LAK": 18.8}], "agreement": {"margin": 0.1, "all methods": {"on_each_member's_sign": {"agree": 9, "disagree": 0}, "on_each_pair's_order": {"agree": 33, "disagree": 2, "too_close_to_tell": 1}}, "PBEsol against r²SCAN": {"on_each_member's_sign": {"agree": 9, "disagree": 0}, "on_each_pair's_order": {"agree": 34, "disagree": 1, "too_close_to_tell": 1}, "mean_difference": -1.01, "mean_absolute_difference_as_percent_of_the_mean_size": 10.0, "mean_absolute_difference_in_changes_between_members_as_percent_of_their_mean_size": 17.6}, "RPBE against r²SCAN": {"on_each_member's_sign": {"agree": 9, "disagree": 0}, "on_each_pair's_order": {"agree": 36, "disagree": 0}, "mean_difference": 0.0641, "mean_absolute_difference_as_percent_of_the_mean_size": 3.1, "mean_absolute_difference_in_changes_between_members_as_percent_of_their_mean_size": 6.7}, "LAK against r²SCAN": {"on_each_member's_sign": {"agree": 9, "disagree": 0}, "on_each_pair's_order": {"agree": 35, "disagree": 1}, "mean_difference": 1.7, "mean_absolute_difference_as_percent_of_the_mean_size": 16.8, "mean_absolute_difference_in_changes_between_members_as_percent_of_their_mean_size": 23.7}}}]}